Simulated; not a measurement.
{"formula": "BaTa2V2O11", "space_group": "R-3m", "property": "point defect", "of": {"defect": "O vacancy", "site": ["O", "9d", 0.5, 0, 0.5]}, "method": {"name": "HSE06 supercell at one k-point, with the atoms held where r²SCAN left them after a search in PBEsol, and corrected for its size", "program": "VASP 6.6.1, with our DFT code for the band gap and the permittivities, and pydefect 0.10.1 for the correction", "known_error": "Seven anion vacancies' levels were 0.5 eV from measured ones on average."}, "notes": ["In such a compound of Ta and V, HSE06's gap may be too wide as well as too narrow, and the levels' depths err with it.", "The remaining notes are on the crystal's structure and ground state.", "In our tests on thirteen oxides of pentavalent V, the gap in r²SCAN was from 13% narrower than the measured one to 30% wider, and more often wider.", "With spin–orbit coupling a gap in r²SCAN is usually too narrow, so it needn't be nearer the real one than the gap without."], "caution": "Some of these results are doubtful; see the notes after them.", "values": {"host_band_gap_eV": 4.09, "stable_charges": [2, 1, 0], "further_charges_may_be_stable": true, "transition_levels": [{"charges": "+2/+1", "above_valence_band_eV": 3.53, "below_conduction_band_eV": 0.57}, {"charges": "+1/0", "above_valence_band_eV": null, "below_conduction_band_eV": null}]}, "structure": {"cell": {"a": 5.552, "c": 28.278}, "sites": [["Ba", "3a", 0, 0, 0], ["Ta", "6c", 0, 0, 0.1307], ["V", "6c", 0, 0, 0.3984], ["O", "6c", 0, 0, 0.3404], ["O", "9d", 0.5, 0, 0.5], ["O", "18h", 0.1614, 0.8386, 0.0832]], "relaxed_in": "r²SCAN", "starting_structure": "a calculated one, made by putting other elements into a structure from the Materials Project or the Crystallography Open Database and relaxing it with the learned potential PET-OMat"}, "ground_state": {"method": "r²SCAN", "program": "our DFT code", "energy_above_hull_meV_per_atom": 0, "magnetic_order": "none"}, "notes_on_the_results": {"notes": ["By its imaginary polar vibration the perfect crystal would distort at 0 K, and these numbers are for the undistorted form.", "Charges from +2 to 0 were calculated, in a supercell of 48 atoms whose images lie 9.6 Å apart. There, at one mean-value k-point, away from Γ, VASP relaxed seven defect structures with PBEsol, and then, with r²SCAN, the best at each charge that the defect held. A relaxation stops, often at its first step in the second functional, once it is predicted to gain under 4 meV more in the first or 8 meV in the second, and that gain is counted. One that runs out of steps may have up to 50 meV left. The size correction (after Kumagai and Oba) uses a static permittivity taken as 12 to 51 by axis. In our DFT code's perturbation theory with r²SCAN a polar vibration is imaginary, at 36i cm⁻¹, so the crystal has no static permittivity of its own, and that vibration is taken as real and very soft. Of two sites it is on the one that is lowest at a charge of +2, by 1.44 eV in PBEsol. Its other charges were started only there, and on another site its levels may differ.", "VASP then ran HSE06 on two of the defect's structures and on the perfect cell, with the atoms held. Those are the states that were stable in r²SCAN or might become so, and the hybrid hasn't tested any other charge. The valence-band top is the perfect cell's highest level, moved by r²SCAN's step from its k-point to the true top, and the gap of 4.1 eV is HSE06's by our DFT code. These values leave out spin–orbit coupling, which narrows the ground state's gap by 0.10 eV.", "As the Fermi level rises through the gap, the defect's charge goes from +2 to +1, then 0. (+2/+1) lies 3.53 eV above the valence-band top and 0.57 eV below the conduction-band bottom. (+1/0) isn't settled: at a charge of 0, a further electron may well be held like the one before it, but this method can't show by how much. It isn't known whether the defect can turn negative.", "Counting from the valence-band top, the study from r²SCAN's energies, in the same gap, has (+2/+1) at 3.23 eV; (+1/0) not settled. That study's energy at a charge of +1 isn't plain r²SCAN's, whose self-interaction tends to spread a carrier. The trapped electron's energy is taken from its orbital, as calculated in the same structure without that carrier.", "At a charge of +2, its 2 nearest Ta (at first 1.90 Å away) move about 0.4 Å outwards. At a charge of +1, with one unpaired electron and 85% of the atoms' spin on one V, its 2 nearest Ta (at first 1.90 Å away) move about 0.4 Å outwards.", "At a charge of +1, HSE06 leaves a force of 0.9 eV/Å, net of any in the perfect cell, on an atom, so that state might gain up to some tenths of an eV by relaxing. With self-interaction taken out, the study in r²SCAN traps an electron 0.86 eV from the conduction-band bottom, at a charge of +1. Methods can differ by half an eV or more on such a carrier, even on one structure.", "It didn't settle on every site, so a lower one may have been missed."]}, "run_times": {"this_property": ["Our DFT code, r²SCAN single point (16 atoms, 32 k-points): 7 s on 4 vCPUs (Intel Xeon).", "Our DFT code, HSE06 single point with band energies (16 atoms, 25 k-points, bands at 2 k-points): 37 s on 16 vCPUs (Intel Xeon).", "Our DFT code, r²SCAN single point with band energies (16 atoms, 81 k-points, bands at 4 k-points): 8 s on 4 vCPUs (Intel Xeon).", "Our DFT code, r²SCAN DFPT Γ-point phonons, permittivity and Born charges with their ground state (16 atoms, 32 k-points, further k-points of its own for the field's response): 28 s on 16 vCPUs (AMD EPYC).", "Our DFT code, r²SCAN DFPT Γ-point phonons with their ground state (16 atoms, 196 k-points): 60 s on 16 vCPUs (AMD EPYC).", "pydefect, finite-size charge corrections, 11 runs: 2 to 5 s each on 4 vCPUs (AMD EPYC), summing to 31 s.", "Its runs, timed or not, include those on the perfect crystal, and the semilocal search for the defect's structures."]}}